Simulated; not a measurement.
{"step": "Mo((CH3)3CNH)((CH3)3CN)(NH2)* + H* → Mo((CH3)3CN)(NH2)* + (CH3)3CNH2*", "face": "β-Mo₂N(001)", "about": "Part of a network of reactions for the thermal atomic layer deposition of Mo2N on itself. The slab was cut from the crystal at rev-vdW-DF2's lattice (a = 4.244, c = 7.987 Å), and is 10.3 Å thick, with its lowest 67% of atoms held and Mo and N outermost. In rev-vdW-DF2 it had the lowest surface energy of 12 endings with the film's own formula, of 8 low-index faces that aren't polar, each in its smallest cell. In rev-vdW-DF2's tests of this slab with Cl, CO and an adatom, a finer k-mesh than the energies' moved an energy of adsorption by up to 0.03 eV (1.3%), a wider cell (where the site was the same) by 0.01 eV (0.4%), and more held layers by 0.01 eV (0.6%), where the percentages are of those energies' mean size. In rev-vdW-DF2 3.5% of the bulk crystal's phonon modes are imaginary, down to 125i cm⁻¹, so it may distort, though this slab didn't. By that functional's static energies this ending would take up more N wherever the film is stable, so a lone fragment here binds to a face that would probably be partly covered. Vibrations are taken on a rigid slab, so by the reduced mass the stretch of a bond to one of its N, other than H's, can be a quarter or more too low. The film is taken to be this form of the crystal, though it may grow in another, or be amorphous.", "method": "Plane-wave PAW DFT in our DFT code. rev-vdW-DF2 made the structures and vibrations, from starts that learned potentials proposed, and r²SCAN+rVV10, optB88-vdW and RPBE are single points on those structures. optB88-vdW is close kin to rev-vdW-DF2, so their agreement shows little, and RPBE has no dispersion, so it binds large fragments too weakly. A star marks what is adsorbed. Each fragment is alone in its cell on a clean face, where a film that grows is crowded and rough. Energies are electronic, with no zero-point energy unless they say so. The slab is Mo108N54, with its lowest 108 atoms held, in a cell of 1.62 nm² by 30 Å, with a dipole correction. Its k-mesh is 2×2 shifted for structures and 2×2 shifted for energies, which are extrapolated from a Gaussian smearing of 0.2 eV. Each energy had a search for lower electronic states. rev-vdW-DF2's also tested for a magnet, and the other methods have spin only where it found one. Wavenumbers are with the slab held still, so by the reduced mass the stretch of a bond to one of its atoms is too low, by up to about half where that atom is much the lighter. Reactants and products are each at their lowest found, and apart, from runs that aren't among those timed here. Atoms count as bonded within 1.22 times the sum of their covalent radii plus 0.1 Å, and hollows of different stacking aren't told apart.", "search": "The learned potential PET-MAD began 18 scans and 40 guesses with the bonds half made, and refined the lowest, which it also tried at 24 other places. Another learned potential climbed from 32 copies of the lowest tops. DFT tried 3 of the lowest paths, and a lower one may exist. Moves between sites and conformers are taken to be faster than the step. One calculator jumped between all these structures, which is the likely cause of any warning on its trajectory's energy.", "known_errors": ["Against 15 barriers of small molecules on Ru, Rh, Ir and NiAl, derived from measurements (three are those of functionals that match molecular beams, one of them RPBE), the mean absolute error was 0.41 eV (46% of the mean size) in rev-vdW-DF2, 0.50 (55%) in r²SCAN+rVV10, 0.35 (39%) in optB88-vdW and 0.16 (18%) in RPBE. On average rev-vdW-DF2 put the 7 from the gas 0.56 eV (77%) too low, the 5 splittings on the surface 0.29 eV (31%) too low and the 3 recombinations 0.28 eV (22%) too high. In rev-vdW-DF2, 29 differences between them of over 0.2 eV (0.87 on average) were 58% off, and 86% had the right sign. So rev-vdW-DF2 missed our pass mark (0.2 eV and 25%, with differences under 50% off and 85% right in sign). RPBE met it. Trends between faces are barely tested. No measured case had a halogen, a precursor or a large ligand, or was on Mo or a silicide.", "In all 26 whole reactions that were checked against tabulated enthalpies (of metal halides, carbonyls and RuO₄), all four methods put the way from the gaseous precursor to the film too far uphill, by a mean 1.6 to 1.9 eV a molecule (47% to 57% of the mean size). Their spread doesn't show this error, and how it's shared among the steps is unknown.", "A random 162 steps were searched again on PET-MAD alone, about three times as hard and from another seed. In rev-vdW-DF2 its top was over 0.1 eV lower (about 14% of a typical barrier) in 24, and that much higher in 11. Only 10 of the lower ones were converged saddles that lead to the products, and those were at most 0.5 eV lower.", "As a test of the program alone, VASP made r²SCAN+rVV10 single points on the same structures for 1099 steps of smaller fragments without spin. Its barriers differed from our DFT code's by a mean 0.004 eV (0.6% of their mean size), and by at most 0.03."], "outcome": "The top is a saddle that was converged on DFT's forces, with a negative curvature along its mode. DFT relaxations from its two sides gave the structures before and after it. Those could stop at 0.05 eV/Å, so either may be a shelf and no true minimum. It's the highest point of a path of several stages, not all of which DFT followed.", "top_above_the_reactants_eV": {"r²SCAN+rVV10": 2.1, "optB88-vdW": 1.97, "RPBE": 1.83}, "reaction_energy_eV": {"rev-vdW-DF2": 0.16, "r²SCAN+rVV10": 0.2, "optB88-vdW": 0.11, "RPBE": -0.27, "range": "0.47 eV, 254% of their mean size (0.09 eV without RPBE)", "signs": "differ, but only by RPBE's"}, "rates": {"about": "By transition-state theory, at kT/h over the highest in free energy of the top and the two sides, with no tunnelling, diffusion or count of equivalent paths. Where two fragments meet, a constant is per site, and is to be multiplied by both coverages. The adsorbate's atoms vibrate harmonically on a rigid slab, with imaginary modes and those under 50 cm⁻¹ raised to that, which understates the entropy of what is loosely bound.", "°C": [200, 300, 400], "forward": {"rev-vdW-DF2_zero_point_change_to_the_top_eV": 0.14, "rev-vdW-DF2_prefactor_over_the_top_at_300_°C_per_s": "3.1e+13", "log10_rate_constant_per_s": {"rev-vdW-DF2": [-9.7, -5.6, -2.8], "r²SCAN+rVV10": [-10.4, -6.2, -3.2], "optB88-vdW": [-9.0, -5.1, -2.3], "RPBE": [-7.5, -3.8, -1.3], "range": [2.9, 2.4, 1.9], "range_without_RPBE": [1.4, 1.1, 0.9]}}, "backward": {"rev-vdW-DF2_zero_point_change_to_the_top_eV": -0.03, "rev-vdW-DF2_prefactor_over_the_top_at_300_°C_per_s": "1.3e+12", "log10_rate_constant_per_s": {"rev-vdW-DF2": [-7.6, -4.1, -1.7], "r²SCAN+rVV10": [-7.8, -4.3, -1.9], "optB88-vdW": [-7.4, -4.0, -1.6], "RPBE": [-9.9, -6.1, -3.4], "range": [2.5, 2.1, 1.8], "range_without_RPBE": [0.4, 0.3, 0.3]}}}, "in_rev-vdW-DF2": {"apart": {"Mo((CH3)3CNH)((CH3)3CN)(NH2)*": "Mo to 4 Mo; N to 1 Mo (×3)", "H*": "H to 4 Mo", "Mo((CH3)3CN)(NH2)*": "Mo to 4 Mo; N to 1 Mo (×2)", "(CH3)3CNH2*": "N to 1 Mo"}, "along_the_path": {"before": {"eV_against_the_top_on_the_structures_mesh": -0.75, "parting_Mo1–N15_Å": 2.3, "forming_N15–H34_Å": 1.04, "bonded": "Mo to 4 Mo; N to 1 Mo (×2)"}, "top": {"eV_against_the_top_on_the_structures_mesh": 0.0, "parting_Mo1–N15_Å": 2.86, "forming_N15–H34_Å": 1.05, "bonded": "Mo to 4 Mo; N to 1 Mo (×3)"}, "after": {"eV_against_the_top_on_the_structures_mesh": -0.18, "parting_Mo1–N15_Å": 3.44, "forming_N15–H34_Å": 1.04, "bonded": "Mo to 5 Mo; N to 1 Mo (×3)"}}, "at_the_top": {"bonds_to_the_slab_Å": {"Mo1–Mo(s)": [2.64, 2.68, 2.73, 3.0], "N15–Mo(s)": [2.44], "N30–Mo(s)": [2.09], "N31–Mo(s)": [2.17]}, "own_bonds_Å": {"C2–C6": 1.53, "C6–C7": 1.52, "C6–C11": 1.53, "C6–N15": 1.5, "C17–C21": 1.54, "C21–C22": 1.54, "C21–C26": 1.54, "Mo1–N30": 1.89, "C21–N30": 1.48, "Mo1–N31": 2.1}, "bader_charge_e": -0.45, "bader_charges_e": {"Mo1": 0.89, "C2": 0.01, "C6": 0.33, "C7": 0.01, "C11": -0.01, "N15": -1.05, "C17": -0.05, "C21": 0.36, "C22": 0.02, "C26": 0.02, "N30": -1.08, "N31": -1.18}, "work_function_eV": {"clean": 4.16, "with_it": 3.08}, "d_band_centre_of_the_bonded_atoms_when_clean_eV": -0.31, "largest_move_of_a_slab_atom_Å": 0.16, "wavenumbers_cm-1": "117i 52 64 73 86 92 100 113 120 135 147 167 178 193 212 230 236 267 280 300 311 319 321 355 368 382 387 401 429 469 483 504 508 516 585 621 650 717 737 774 871 874 893 907 910 930 937 949 975 990 1003 1007 1083 1122 1136 1179 1184 1191 1238 1277 1302 1326 1329 1344 1355 1369 1403 1412 1418 1421 1428 1431 1435 1438 1444 1451 1461 1483 1502 1504 2730 2827 2890 2897 2918 2925 2929 2942 2975 2977 2987 2989 2996 3004 3005 3011 3023 3026 3032 3286 3325 3415", "structure_Å": "Mo1 0.00 0.00 1.59; C2 0.71 4.51 3.83; H3 1.72 4.21 4.14; H4 0.81 5.29 3.06; H5 0.20 4.95 4.70; C6 -0.09 3.32 3.29; C7 -0.20 2.23 4.36; H8 0.80 1.93 4.73; H9 -0.71 1.35 3.94; H10 -0.78 2.59 5.22; C11 -1.47 3.77 2.82; H12 -2.06 4.18 3.65; H13 -2.02 2.93 2.37; H14 -1.36 4.58 2.07; N15 0.65 2.73 2.12; H16 1.55 2.33 2.44; C17 -3.78 -1.63 2.43; H18 -3.24 -2.51 2.05; H19 -4.44 -1.99 3.24; H20 -4.46 -1.17 1.68; C21 -2.82 -0.54 2.93; C22 -3.64 0.68 3.35; H23 -4.15 1.12 2.47; H24 -4.41 0.39 4.08; H25 -3.01 1.46 3.81; C26 -2.07 -1.13 4.15; H27 -1.29 -0.45 4.52; H28 -2.78 -1.31 4.97; H29 -1.60 -2.09 3.90; N30 -1.87 -0.14 1.87; N31 0.60 -1.97 1.98; H32 1.56 -2.23 2.23; H33 -0.05 -2.51 2.56; H34 0.94 3.55 1.54; Mo(s) -1.93 -0.02 -0.21; Mo(s) 2.35 0.04 -0.27; Mo(s) 0.24 2.06 -0.19; Mo(s) 0.29 -2.02 -0.16"}}, "notes": ["Whatever has over nine atoms other than H is in a wider cell than the rest. Each energy is taken against its own cell's clean slab."], "doubts": ["Some of these results are doubtful; see the notes after them."], "notes_on_the_results": {"doubts": ["Mo((CH3)3CNH)((CH3)3CN)(NH2)* had the program's warning on its electronic state: density in vacuum.", "Mo((CH3)3CN)(NH2)* had the program's warning on its electronic state: density in vacuum."]}, "run_times": ["a search for a fragment's poses with the learned potential PET-MAD (195 atoms): 1,765 s on 16 vCPUs (AMD EPYC).", "a search for a step's saddles with the learned potential PET-MAD (196 atoms): 4,016 s on 16 vCPUs (Intel Xeon).", "rev-vdW-DF2 search for a saddle and its ends in our DFT code, with the learned potential PET-MAD choosing the steps, 2 runs (196 atoms): 4,414 to 4,841 s each on 16 vCPUs (AMD EPYC, Intel Xeon).", "rev-vdW-DF2 relaxation of a slab in our DFT code (162 atoms): 446 s on 16 vCPUs (Intel Xeon).", "rev-vdW-DF2 single point on a slab in our DFT code, with a search for lower electronic states, 3 runs (162 to 196 atoms): 199 to 1,389 s each on 16 vCPUs (AMD EPYC, Intel Xeon).", "r²SCAN+rVV10 single point on a slab in our DFT code, with a search for lower electronic states, 2 runs (162 to 196 atoms): 519 to 591 s each on 16 vCPUs (Intel Xeon).", "optB88-vdW single point on a slab in our DFT code, with a search for lower electronic states, 2 runs (162 to 196 atoms): 121 to 405 s each on 16 vCPUs (AMD EPYC, Intel Xeon).", "RPBE single point on a slab in our DFT code, with a search for lower electronic states, 2 runs (162 to 196 atoms): 101 to 197 s each on 16 vCPUs (Intel Xeon).", "searches for saddles and their ends with a learned potential, and not DFT (196 atoms): 42 s on one shared H100.", "rev-vdW-DF2 force constants of an adsorbate by finite differences in our DFT code, 6 runs (196 atoms): 2,392 to 8,665 s each on 16 vCPUs (Intel Xeon)."]}